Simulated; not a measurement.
{"formula": "MnAs", "space_group": "P6_3/mmc", "property": "relaxed structure and ground state", "method": {"name": "BLYP", "program": "dft", "in_general": "The crystal is relaxed with density functional theory in a plane-wave PAW code, using BLYP, a GGA functional, with spin. DFT starts from a learned potential's guess (PET-MAD or PET-OMat) where that lies near the starting structure, and from the starting structure too where the guess goes far. A few collinear magnetic orders are tried wherever a moment survives, and the relaxation keeps the starting symmetry unless such an order lowers it. All this is at 0 K, for perfectly ordered crystals, without zero-point energy, spin–orbit coupling, a Hubbard U or long-range dispersion forces.", "caveats": ["It is sometimes given in P6₃mc, a subgroup of this structure's P6₃/mmc."]}, "structure": {"cell": {"a": 3.785, "c": 5.625}, "sites": [["Mn", "2a", 0, 0, 0], ["As", "2c", "1/3", "2/3", 0.25]], "relaxed_in": "BLYP", "starting_structure": "a measured one from the Crystallography Open Database", "before_relaxation": {"space_group": "P6_3/mmc", "cell": {"a": 3.71, "c": 5.691}, "sites": [["Mn", "2a", 0, 0, 0], ["As", "2c", "1/3", "2/3", 0.25]]}}, "values": {"volume_Å3_per_atom": 17.45, "density_g_per_cm3": 6.18, "formation_energy_eV_per_atom": -0.15, "band_gap_eV": 0.0, "magnetic_order": "ferromagnetic", "net_spin_moment_μB_per_formula_unit": 3.15, "largest_atomic_spin_moment_μB": 3.17}, "measured": ["Measured at an unlisted temperature: a = 3.710 Å and c = 5.691 Å (Wyckoff, Crystal Structures, volume 1, 1963; COD 9008898). That cell is probably in the old kX units, and so may be 0.2% too short. The relaxed volume is 2.9% larger."], "notes_on_the_results": {"notes": ["Relaxed MnAs: space group P6_3/mmc, 4 atoms in the primitive cell, 17.45 Å³ per atom, 6.18 g/cm³", "Neighbours: Mn has 6 As at 2.60 Å and 2 Mn at 2.81 Å [MnAs₆ octahedron, angles 87 to 93°]. As has 6 Mn at 2.60 Å.", "Formation energy: −0.150 eV per atom, from α-Mn (space group I-43m, taken as ferrimagnetic, unlike the real metal) and grey As (space group R-3m).", "Magnetism: ferromagnetic, with a net moment of 3.15 μB per formula unit (μ₀M = 1.051 T). The moments within atomic spheres, whose radii are about 0.4 of each atom's shortest bond and so grow with it, are Mn 3.17, As −0.12 μB.", "This is the lowest state found from eight collinear starts. On the structure relaxed from parallel spins, rougher runs with fewer k-points give the states these energies in meV per Mn, by the share of Mn–Mn pairs that are opposed: parallel, 0; half at 2.81 Å, none at 3.78 Å and none at 6.55 Å, +29; none at 2.81 Å, 2/3 at 3.78 Å and 2/3 at 6.55 Å, +71; none at 2.81 Å, 2/3 at 3.78 Å and 1/3 at 6.55 Å, +73; all at 2.81 Å, none at 3.78 Å and none at 6.55 Å, +89. With each relaxed and with the full k-points, the best other state lies 19.1 meV per Mn higher. The best other state turns over less often than the simplest orders do, as with two layers up and two down, or unevenly, as with one spin in four. The lowest of those simplest orders lies at +63 meV per Mn with the full k-points. The list leaves out further states, from +91 up.", "Band gap (BLYP): none, so it is a metal. The density of states at the Fermi level, averaged over about 0.1 eV, is 0.62 per eV per atom. Its spin polarisation is 11%, in favour of the minority spin."]}, "run_times": {"this_calculation": ["The learned potential PET-OMat, first guess at the structure, which DFT may not use (4 atoms): 8 s on 4 vCPUs (Intel Xeon).", "BLYP single point, 13 runs (spin-polarised): from 5 s (4 atoms, 196 k-points) to 72 s (8 atoms, 1,800 k-points) on 4 vCPUs (AMD EPYC), summing to 3.2 min.", "BLYP single point, 2 runs (16 atoms, 252 k-points, spin-polarised, light settings): 7 to 10 s each on 16 vCPUs (AMD EPYC).", "BLYP relaxation, 3 runs (spin-polarised, 6 steps): from 14 s (4 atoms, 700 k-points) to 56 s (8 atoms, 400 k-points) on 4 vCPUs (AMD EPYC), summing to 91 s.", "BLYP relaxation, 3 runs (spin-polarised): from 8 s (8 atoms, 280 k-points, 6 steps) to 15 s (4 atoms, 3,888 k-points, 5 steps) on 16 vCPUs, summing to 37 s.", "BLYP single point with band energies (4 atoms, 3,600 k-points, bands at 251 k-points, spin-polarised): 41 s on 4 vCPUs (AMD EPYC).", "Together these used 37 vCPU-minutes."]}}